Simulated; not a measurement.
{"material": "A monolayer of In₂Se₂Te (Se–In–Te–In–Se from the bottom), of α-In₂Se₃'s type", "series": ["Monolayers of α-In₂Se₃'s type, with Se–X–Te–X–Se from the bottom: the element X changes", "Monolayers of α-In₂Se₃'s type, with Se–In–X–In–Se from the bottom: the element X changes", "Monolayers of α-In₂Se₃'s type, with Se–X–Te–In–Se from the bottom: the element X changes", "Monolayers of α-In₂Se₃'s type, with Se–In–Te–In–X from the bottom: the element X changes"], "method": "Plane-wave PAW DFT in VASP, with static nuclei and a dipole correction, for a free-standing layer. It's relaxed in r²SCAN+rVV10 at 500 eV and 9×9 k-points, and everything is relaxed again in each of r²SCAN, PBEsol and LDA. In r²SCAN+rVV10, r²SCAN, PBEsol and LDA, in which some of its forms have small gaps, the energies of its path and forms are instead from single points on those structures, with 18×18 k-points. The search's forms have no such points. The polar form's lattice is relaxed. HSE06 gives single points on the r²SCAN+rVV10 structures, at 500 eV and 9×9 k-points. Levels are generalised Kohn–Sham ones, on the mesh and the lines of symmetry, or for HSE06 on its mesh and at the main method's edges and valleys. Spin–orbit coupling is left out unless it's named, and starts with spin were tried in r²SCAN+rVV10. The layer's type of structure is assumed, and it may never have been made in that form. The polar form is tested by shaking it and relaxing it again without symmetry, in one cell. A reversal is the same in every cell, on the polar form's lattice. Its path is a climbing-image elastic band without symmetry, by way of the lowest of several forms that lie midway between the polarities. Any other of those that lies under that band's top gets a band too, and the lowest top, to within 1%, is the barrier. It's tested for a lower way beside it, by its curvatures or, if it's a midway form, by a shake. HSE06's barrier is the summit of a curve through its energies and slopes at every point of r²SCAN+rVV10's path, and not its own saddle's. Real layers switch by nuclei and moving walls, so the barrier gives no coercive field or Curie temperature. Where a gap is closed, or so small that the smearing lets charge cross it, those k-points are too few. So unless a doubt says otherwise, the levels there, and any step and moved electrons, are from single points with 30×30 k-points and a smearing of 0.01 eV. Those points aren't used for the structures, energies or paths. The FFT grids are set by hand, so that compared runs share them, and VASP warns wherever one is under its accurate size.", "definitions": "The cell is hexagonal, with 5 atoms. In the polar form the planes are stacked as AbBcA from the bottom, so that the lower metal is fourfold and the upper one sixfold, and reversal swaps those. The polar shift is the middle anion's height over the metals' mean. A metal counts as sixfold if its second distance to that anion is under 1.38 times its first, unless both metals' are over 1.3 times and they have slid over 0.3 of the lattice constant from the stacking AbCaB. The potential's step is the electrostatic potential in the vacuum above less that below, and so is positive where the dipole points up. An electron's vacuum level is that much higher below than above. The polarisation is the dipole per area, which is ε₀ times the step. The barrier is the top of the path over the polar form, with that form's lattice held.", "known_errors": ["Against measurements, r²SCAN+rVV10's mean absolute error, as a share of their mean, is 0.4% for lattice constants (16 values; 8% in changes between like cases, with 15 of 16 the right way; mark met); 21% for polar displacements in the types of NbOI₂ and CuInP₂S₆ (8 values, mostly too low; 33% in changes between like cases, with 5 of 5 the right way; mark missed); 5% for the metals' pairing in NbOI₂'s type (3 values, mostly too high; 16% in changes between like cases, with 3 of 3 the right way; mark met); and it's right on whether one cell is polar, antipolar or centred for 17 of 17 compounds (mark met). The marks are our own, and were set beforehand. Nearly all those measurements are of bulk crystals, and some at room temperature. They don't include the lattices of SnS, SnSe, GeS or GeSe, on which the methods differ far more.", "Polarisations and barriers weren't checked against measurements. In an early sample of these monolayers, r²SCAN+rVV10's barriers differ from the RPA's by 4.6% (4 cases, mostly above, and 8% at worst). A barrier depends steeply on the lattice. Repeats with other shakes and four times the search found no lower form, and moved the relaxed barriers by up to 0.2 meV a cell in SnS, GeSe and In₂Se₃, and 2.5 meV (0.9%) in CuInP₂S₆.", "In an early sample, Quantum ESPRESSO differs from VASP by 0.1% (2 cases, mostly below, and 0.8% at worst) in the polarisation, and 3.0% (2 cases, and 47% at worst) in the barrier. Each such percentage is the sum of the differences' sizes over the sum of the values'. A later case can differ by more than the sample's worst.", "Band edges and gaps weren't checked against measurements. These methods' gaps, HSE06's included, are usually under a free layer's quasiparticle gap."], "doubts": ["Some of these results are doubtful; see the notes after them."], "verdict": {"r²SCAN+rVV10": "The polar form is a local minimum.", "r²SCAN": "The polar form is a local minimum.", "PBEsol": "The polar form is a local minimum.", "LDA": "The polar form is a local minimum.", "methods_agree_on_whether_it_has_a_stable_polar_form": "yes", "lower_forms": "Another form, listed below or met on the path of reversal, lies under it by at least 67 meV a cell in r²SCAN+rVV10, 25 meV a cell in r²SCAN, 97 meV a cell in PBEsol and 110 meV a cell in LDA."}, "form_relaxed_from_a_polar_start": {"r²SCAN+rVV10": {"lattice_A": [4.107], "thickness_A": 7.08, "polar_shift_A": 0.417}, "r²SCAN": {"lattice_A": [4.131], "thickness_A": 7.07, "polar_shift_A": 0.42}, "PBEsol": {"lattice_A": [4.094], "thickness_A": 7.08, "polar_shift_A": 0.43}, "LDA": {"lattice_A": [4.055], "thickness_A": 7.04, "polar_shift_A": 0.425}, "r²SCAN+rVV10_bonds_A": ["In: 3 Se at 2.66, 1 Te at 2.71", "In: 3 Se at 2.70, 3 Te at 3.02"], "polarisation_pC_per_m": {"r²SCAN+rVV10": -10.2, "r²SCAN": -10.11, "PBEsol": -9.08, "LDA": -9.19, "HSE06": -10.49}, "potential's_step_V": {"r²SCAN+rVV10": -1.152, "r²SCAN": -1.142, "PBEsol": -1.025, "LDA": -1.037, "HSE06": -1.185}, "gap_eV": {"r²SCAN+rVV10": 0.297, "r²SCAN": 0.293, "PBEsol": 0.0, "PBEsol with spin–orbit coupling": 0.065, "LDA": -0.001, "HSE06": 0.597}, "valence_and_conduction_edges_against_the_vacuum_above_eV": {"r²SCAN+rVV10": [-5.885, -5.587], "r²SCAN": [-5.905, -5.612], "PBEsol": [-5.552, -5.552], "PBEsol with spin–orbit coupling": [-5.414, -5.35], "LDA": [-5.687, -5.688], "HSE06": [-6.089, -5.492]}, "their_places": {"r²SCAN+rVV10": ["Γ", "Γ"], "PBEsol with spin–orbit coupling": ["0.10 of the way from Γ to K", "0.08 of the way from Γ to K"], "HSE06": ["Γ", "Γ"]}}, "other_forms'_energies_on_that_lattice_meV_per_cell": {"with sixfold metals and the middle anion centred (AbCaB)": {"r²SCAN+rVV10": 2.12, "r²SCAN": 61.12, "PBEsol": -44.87, "LDA": -67.9, "HSE06": 99.12}, "with sixfold metals and the middle anion off-centre": {"r²SCAN+rVV10": -52.28, "r²SCAN": -8.79, "PBEsol": -81.64, "LDA": -96.73}, "polar, but stacked as AbBaC": {"r²SCAN+rVV10": 2.49, "r²SCAN": 1.54, "PBEsol": 5.24, "LDA": 7.24}}, "other_forms'_energies_on_their_own_lattices_meV_per_cell": {"with sixfold metals and the middle anion centred (AbCaB)": {"r²SCAN+rVV10": -22.12, "r²SCAN": 34.5, "PBEsol": -74.92, "LDA": -96.3}, "with sixfold metals and the middle anion off-centre": {"r²SCAN+rVV10": -66.69, "r²SCAN": -24.57, "PBEsol": -96.9, "LDA": -110.22}, "polar, but stacked as AbBaC": {"r²SCAN+rVV10": 2.32, "r²SCAN": 1.39, "PBEsol": 4.98, "LDA": 6.88}}, "reversal_with_the_lattice_held": {"barrier_meV_per_cell": {"r²SCAN+rVV10": 10.71, "r²SCAN": 22.32, "PBEsol": 10.62, "LDA": 10.13, "HSE06": 24.52}, "deeper_well": "In r²SCAN+rVV10, r²SCAN, PBEsol and LDA this path passes through a deeper well, out of which the climb is greater than the barrier.", "methods_agree_that_the_top_is_above_the_polar_form": "yes", "route": {"r²SCAN+rVV10": "By the form with sixfold metals and the middle anion off-centre, with a top on each side of that. Another band has its top at 10.8 meV.", "r²SCAN": "By the form with sixfold metals and the middle anion off-centre, with a top on each side of that.", "PBEsol": "By the form with sixfold metals and the middle anion off-centre, with a top on each side of that. Another band has its top at 10.6 meV.", "LDA": "By the form with sixfold metals and the middle anion off-centre, with a top on each side of that. Another band has its top at 10.1 meV."}, "r²SCAN+rVV10_path": {"note": "The second half is the first one's image.", "distance_over_all_atoms_A": [0.0, 0.29, 0.57, 0.87, 1.12, 1.46, 1.76, 2.07, 2.39, 2.63], "energy_meV_per_cell": [0.0, 2.0, 6.1, 9.9, 10.7, 5.4, -7.5, -27.7, -46.1, -52.3], "HSE06_energy_meV_per_cell": [0.0, 2.8, 9.2, 16.7, 21.9, 24.4, 20.4, 11.5, 4.7, 5.4], "polar_shift_A": [0.42, 0.41, 0.39, 0.35, 0.32, 0.25, 0.19, 0.12, 0.04, 0.0], "potential's_step_V": [-1.15, -1.14, -1.11, -1.04, -0.98, -0.83, -0.66, -0.45, -0.22, 0.0], "bonds_at_the_top_A": ["In: 1 Se at 2.64, 2 Se at 2.68, 1 Te at 2.72", "In: 1 Se at 2.67, 1 Se at 2.71, 1 Se at 2.72, 1 Te at 2.98, 1 Te at 2.99, 1 Te at 3.23"], "largest_force_left_at_the_top_eV_per_A": 0.01}}, "other_forms_in_larger_cells": {"search": "The learned potential PET-MAD relaxed 96 shaken starts in cells of 1×1, 2×1, 1×2, 3×1 and 2×2, on the polar form's lattice. r²SCAN+rVV10 then roughly relaxed its lowest other forms, which can lead back to one that is listed above.", "r²SCAN+rVV10": [{"cell": "2×1", "energy_over_the_polar_form_meV_per_cell": -52.0, "space_group_within_0.1_A": "P2_1", "size_of_its_step_V": 0.02, "thickness_A": 6.76}, {"cell": "1×1", "energy_over_the_polar_form_meV_per_cell": -52.0, "space_group_within_0.1_A": "C2", "size_of_its_step_V": 0.03, "thickness_A": 6.7}]}, "r²SCAN+rVV10_structure_relaxed_from_a_polar_start": {"cell_A": [[3.5571, -2.0537, 0.0], [3.5571, 2.0537, 0.0], [0.0, 0.0, 22.0]], "fractional_positions": {"Se": "0.0000 0.0000 0.3390; 0.0000 0.0000 0.6610", "In": "0.3333 0.3333 0.3939; 0.6667 0.6667 0.6024", "Te": "0.3333 0.3333 0.5171"}}, "notes_on_the_results": {"doubts": ["In PBEsol, PBEsol with spin–orbit coupling and LDA the gap of the relaxed form is under 0.15 eV, or closed (bands that overlap can show as a negative gap, or as a small positive one). So small a gap is rough, since the k-mesh and the smearing can move it by a few hundredths of an eV or more.", "At HSE06's coarser settings r²SCAN+rVV10's energy with no polar shift is 6.2 meV, in place of 2.1, so HSE06's is rough.", "In PBEsol and LDA the gap closes with no polar shift or at the top, so those energies depend more on the k-mesh."]}, "run_times": ["r²SCAN+rVV10 relaxation in VASP, 7 runs (5 atoms): 92 to 591 s each on 8 vCPUs (AMD EPYC, Intel Xeon).", "r²SCAN+rVV10 single point and bands in VASP (5 atoms): 90 s on 16 vCPUs (Intel Xeon).", "r²SCAN+rVV10 relaxation in VASP, 12 runs (5 to 10 atoms): 162 to 1,340 s each on 16 vCPUs (AMD EPYC, Intel Xeon).", "r²SCAN+rVV10 elastic band in VASP, 4 runs (5 atoms): 1,499 to 2,153 s each on 32 vCPUs (AMD EPYC, Intel Xeon).", "r²SCAN+rVV10 single points in VASP, 6 runs (5 to 10 atoms): 62 to 103 s each on 16 vCPUs (AMD EPYC, Intel Xeon).", "r²SCAN+rVV10 single points in VASP, 16 runs (5 atoms): 77 to 197 s each on 32 vCPUs (AMD EPYC, Intel Xeon).", "r²SCAN relaxation in VASP, 5 runs (5 atoms): 102 to 258 s each on 8 vCPUs (AMD EPYC).", "r²SCAN single point and bands in VASP (5 atoms): 86 s on 16 vCPUs (Intel Xeon).", "r²SCAN relaxation in VASP, 9 runs (5 atoms): 385 to 801 s each on 16 vCPUs (AMD EPYC, Intel Xeon).", "r²SCAN elastic band in VASP (5 atoms): 1,189 s on 32 vCPUs (AMD EPYC).", "r²SCAN single points in VASP, 5 runs (5 atoms): 62 to 77 s each on 16 vCPUs (AMD EPYC, Intel Xeon).", "r²SCAN single points in VASP, 15 runs (5 atoms): 74 to 250 s each on 32 vCPUs (AMD EPYC, Intel Xeon).", "PBEsol relaxation in VASP, 16 runs (5 atoms): 52 to 698 s each on 8 vCPUs (AMD EPYC, Intel Xeon).", "PBEsol single point and bands in VASP (5 atoms): 65 s on 8 vCPUs (Intel Xeon).", "PBEsol single point and bands with spin–orbit coupling in VASP (5 atoms): 286 s on 16 vCPUs (AMD EPYC).", "PBEsol single point and bands in VASP (5 atoms): 84 s on 32 vCPUs (AMD EPYC).", "PBEsol single point and bands with spin–orbit coupling in VASP (5 atoms): 759 s on 32 vCPUs (AMD EPYC).", "PBEsol elastic band in VASP, 2 runs (5 atoms): 879 to 1,862 s each on 32 vCPUs (AMD EPYC).", "PBEsol single points in VASP, 5 runs (5 atoms): 34 to 127 s each on 8 vCPUs (Intel Xeon).", "PBEsol single points in VASP, 16 runs (5 atoms): 57 to 217 s each on 16 vCPUs (AMD EPYC, Intel Xeon).", "LDA relaxation in VASP, 16 runs (5 atoms): 28 to 922 s each on 8 vCPUs (AMD EPYC, Intel Xeon).", "LDA single point and bands in VASP (5 atoms): 158 s on 8 vCPUs (AMD EPYC).", "LDA single point and bands in VASP (5 atoms): 46 s on 32 vCPUs (AMD EPYC).", "LDA elastic band in VASP, 3 runs (5 atoms): 388 to 1,852 s each on 32 vCPUs (AMD EPYC, Intel Xeon).", "LDA single points in VASP, 5 runs (5 atoms): 41 to 126 s each on 8 vCPUs (Intel Xeon).", "LDA single points in VASP, 16 runs (5 atoms): 55 to 222 s each on 16 vCPUs (AMD EPYC, Intel Xeon).", "HSE06 single point in VASP, 11 runs (5 atoms): 903 to 3,691 s each on 32 vCPUs (AMD EPYC, Intel Xeon).", "r²SCAN+rVV10 single points with spin in VASP (5 atoms): 478 s on 16 vCPUs (AMD EPYC).", "r²SCAN+rVV10 single points with spin in VASP (5 atoms): 400 s on 8 vCPUs (AMD EPYC).", "a search for other forms with the learned potential PET-MAD (20 atoms): 125 s on 16 vCPUs (AMD EPYC).", "r²SCAN+rVV10 single points in VASP (5 atoms): 68 s on 8 vCPUs (AMD EPYC)."]}